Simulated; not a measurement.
{"formula": "Ag6RuF12", "space_group": "R-3", "property": "altermagnetism and spin splitting", "method": {"name": "r²SCAN", "program": "dft", "known_error": "Its classing of a given order agreed with a second analysis for all 137 antiferromagnets in our tests, so it is as sure as the calculated order and structure."}, "notes": ["In the calculated order, spins are opposed in all of the Ru–Ru pairs at 6.67 Å and in none at 8.74 Å. The real crystal's pattern can be another.", "The remaining notes are on the crystal's structure and ground state.", "r²SCAN can choose the wrong magnetic order, or give one to a crystal that really has none."], "caution": "The crystal's structure or ground state is in some doubt; see the notes after the results.", "values": {"is_altermagnet": false, "largest_spin_moment_within_a_sphere_μB": 1.34}, "structure": {"cell": {"a": 10.084, "c": 9.777}, "sites": [["Ag", "18f", 0.0348, 0.2475, 0.6466], ["Ru", "3a", 0, 0, 0], ["F", "18f", 0.0159, 0.2261, 0.3943], ["F", "18f", 0.0526, 0.1772, 0.8924]], "relaxed_in": "r²SCAN", "starting_structure": "a calculated one from the Alexandria database"}, "ground_state": {"method": "r²SCAN", "program": "dft", "energy_above_hull_meV_per_atom": 12, "magnetic_order": "antiferromagnetic"}, "notes_on_the_results": {"notes": ["It isn't an altermagnet, since a translation takes one spin's atoms to the other's, which makes the two spins' bands the same at every k-point. None of the orders that were searched is one.", "The remaining notes are on the crystal's structure and ground state.", "Without a U, the gap in r²SCAN of a compound with moments on an open d shell can be several times too narrow.", "The ground state leaves out spin–orbit coupling, which is strong on Ru, and can change or remove the moments, and with them the order and any gap."]}}